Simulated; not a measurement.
{"formula": "C28H34", "space_group": "P-1", "property": "band gap", "method": {"name": "HSE06, without phonons or spin–orbit coupling, but for the values that name the coupling", "program": "dft", "known_error": ""}, "notes": ["Coordinates of k are in the reciprocal axes of the conventional cell."], "structure": {"cell": {"a": 6.446, "b": 6.837, "c": 12.299, "alpha": 93.72, "beta": 93.23, "gamma": 104.75}, "sites": [["C", "2i", 0.0185, 0.3087, 0.4652], ["C", "2i", 0.0911, 0.1642, 0.7964], ["C", "2i", 0.1014, 0.5657, 0.2019], ["C", "2i", 0.1205, 0.7855, 0.1775], ["C", "2i", 0.1518, 0.8084, 0.0549], ["C", "2i", 0.1745, 0.6404, 0.5607], ["C", "2i", 0.1893, 0.4463, 0.5245], ["C", "2i", 0.3051, 0.9326, 0.2472], ["C", "2i", 0.3536, 0.7851, 0.6257], ["C", "2i", 0.3472, 0.7486, 0.0136], ["C", "2i", 0.3482, 0.1411, 0.2358], ["C", "2i", 0.3975, 0.9928, 0.6135], ["C", "2i", 0.4353, 0.8694, 0.3246], ["C", "2i", 0.4855, 0.7205, 0.7023], ["H", "2i", 0.0325, 0.5348, 0.8492], ["H", "2i", 0.0049, 0.7163, 0.0088], ["H", "2i", 0.0378, 0.1625, 0.4344], ["H", "2i", 0.0929, 0.0102, 0.8147], ["H", "2i", 0.0701, 0.5427, 0.287], ["H", "2i", 0.117, 0.1779, 0.71], ["H", "2i", 0.162, 0.9658, 0.0383], ["H", "2i", 0.2267, 0.2701, 0.8441], ["H", "2i", 0.2474, 0.5195, 0.1856], ["H", "2i", 0.2508, 0.1967, 0.1765], ["H", "2i", 0.3021, 0.0467, 0.5526], ["H", "2i", 0.3389, 0.4044, 0.5408], ["H", "2i", 0.3335, 0.5865, 0.0171], ["H", "2i", 0.3671, 0.7829, 0.9287], ["H", "2i", 0.4051, 0.7101, 0.3385], ["H", "2i", 0.453, 0.5604, 0.7156], ["H", "2i", 0.4944, 0.8319, 0.0619]], "relaxed_in": "r²SCAN+rVV10", "starting_structure": "a measured one from the Crystallography Open Database"}, "values": {"band_gap_eV": 3.86, "gap_type": "indirect", "valence_top_at": "zone-boundary point k = (0, 0.5, −0.5)", "conduction_bottom_at": "zone-boundary point k = (0.5, 0, 0)", "least_direct_gap_eV": 3.92, "least_direct_gap_at": "zone-boundary point k = (0.5, 0, −0.5)", "band_gap_with_spin_orbit_eV": 3.86}, "ground_state": {"method": "r²SCAN+rVV10", "program": "dft", "energy_above_hull_meV_per_atom": 93, "band_gap_eV": 3.23, "magnetic_order": "none"}, "notes_on_the_results": {"notes": ["Spin–orbit coupling doesn't change the gap in r²SCAN on this structure, and so is taken not to change HSE06's.", "The remaining notes are on the crystal's structure and ground state.", "Its volume ends 6% smaller than in the measured structure from which it began. The calculation leaves out thermal and zero-point expansion."]}, "run_times": {"this_property": ["HSE06 single point with band energies (62 atoms, 12 k-points, bands at 6 k-points): 21 s on 16 vCPUs (AMD EPYC).", "r²SCAN single point, 2 runs (62 atoms): 7 s (18 k-points) and 25 s (90 k-points) on 16 vCPUs (AMD EPYC).", "r²SCAN single point with band energies, 3 runs (62 atoms, 18 k-points): from 8 s (bands at 15 k-points) to 32 s (bands at 110 k-points) on 16 vCPUs (AMD EPYC), summing to 54 s.", "r²SCAN+SOC single point with band energies (62 atoms, 18 k-points, with a search for the band edges over many further k-points): 20 s on 16 vCPUs (AMD EPYC).", "Together these used 34 vCPU-minutes.", "Of these, the runs added for a study of the band edges with spin–orbit coupling (methods run: r²SCAN, r²SCAN+SOC) used 28 vCPU-minutes.", "A calculation may also rest on runs that weren't added for it."]}}